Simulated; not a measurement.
{"subject": "A step of wet etching: the Ge–Si bond of Ge(SiH₃)(OH)₂–SiH₃, attacked in water by OH⁻, with no further water molecules", "context": "The cluster is a free molecule that stands for one site of SiGe, with no lattice to hold it. The etchant is met in TMAH, KOH and ammonia baths. Clusters and etchants are crossed systematically, so this needn't be a workable etch, and one step's rate isn't a film's etch rate.", "cluster_smiles": "[OH][Ge:1]([OH])([SiH3])[SiH3:2]", "etchant_smiles": "[OH-:3]", "numbered_atoms": "1 is the centre, 2 leaves it, and 3 or an atom like it attacks. Protons on N, O, S and halogens are free to move, so the names are of the starting forms.", "total_charge": -1, "method": {"search": "A learned potential (OrbMol-v2), with a correction for the solvent that we fitted to DFT, searched at random for the complexes, intermediates and saddles, with protons passing directly or by way of the other molecules. It kept only paths on which the named etchant breaks the named bond, though a water may bind the centre too, and which leave the cluster's other bonds whole. So an attack by another of the molecules, on another bond or on a capping group may be faster. Most of that search ran on a quicker network that we taught to copy the potential, which then refined the lowest. All structures are closed shells, so no path by way of radicals, or of the solid's own electrons and holes, was searched.", "structures_and_vibrations": "B3LYP-D4 in PySCF, in a C-PCM continuum of water with SMD's radii (but at least 2 Å for metals), then converged the lowest candidates, followed each saddle downhill to both its ends by relaxations in short steps, and gave the vibrations, by differences of its forces. Its basis is def2-SVP on H to F, and def2-TZVP on heavier atoms without the main groups' f functions, with diffuse functions on N, chalcogens and halogens. Every structure, vibration and energy here is from DFT or beyond. ", "energies": "Final energies are single points by PySCF, in the def2-TZVPD basis with density fitting, in SMD's continuum of water at 25 °C, with SMD18's radii for Br and I and at least 2 Å for each metal. Elements past Kr have def2's scalar-relativistic core potentials, and there is no other relativity, no spin–orbit coupling and no counterpoise correction. The second continuum is C-PCM, with 1.2 times the van der Waals radii (1.32 Å for H, and at least 2.4 Å for metals) and no surface tensions. The values in a vacuum are on the same structures. There most ions with two or more negative charges don't bind their last electrons, which only the basis holds in. CCSD(T) is a composite estimate of its basis limit in a vacuum, with ωB97M-V's solvation energy added: Hartree–Fock in quadruple zeta, MP2's correlation extrapolated from triple and quadruple zeta (both by PySCF), and Psi4's DLPNO-CCSD(T) less its local MP2 in triple zeta, with its normal cut-offs, but for a tight one on pairs and looser ones on triples. The bases are jun-cc-pV(n+d)Z for H, B to F and Al to Cl, cc-pwCVnZ for the d block, and aug-cc-pwCVnZ less its highest diffuse shell for the heavier p block, with core potentials from Cu on. The d block's outer cores and the heavier p block's d shells are correlated, and other cores are frozen. On 14 small reactions of ours, the local approximation was 0.014 eV (0.6% of their mean size) from canonical CCSD(T) on average, and at most 0.04 eV (3%), and bound every complex a little too weakly.", "charges_and_bond_orders": "Charges, Wiberg's bond orders (both in intrinsic atomic orbitals) and frontier levels are ωB97M-V's in SMD. Atoms are numbered by their lines in that point's own structure, and angles are in degrees.", "free_energies": "A free energy adds to each method's energy the zero-point and thermal terms of a rigid rotor and harmonic oscillator, with Grimme's free-rotor entropy for soft modes, at 1 mol/L. Each state is the lowest arrangement that was found for it, with no symmetry number or entropy of conformers, so values are for one bond. Changes of conformer and of hydrogen bonds, the moves of protons away from an intermediate's centre or within the reactants' and products' complexes, and a metal's uptake of water are all taken to be fast.", "barriers_and_rates": "The barrier is the largest rise in free energy along the path, from the separate reactants, their complex, or any intermediate that is reached before that rise's top. B3LYP-D4, with estimated thermal terms, judges which minima off the path are so reached. But where such a minimum seemed deep enough to raise the barrier, and its way in lay within about 30 kJ/mol of that top, ωB97M-V at 25 °C settles it for all methods. Every method's barrier is along the path that is lowest by ωB97M-V, which needn't be its own lowest. Rates are Eyring's, with no tunnelling or recrossing. The continuum is that of pure water at 25 °C at every temperature, which is a rough stand-in for a hot or concentrated bath, and its own entropy is counted in the energy. Bringing molecules together costs a gas's entropy here, so a barrier from the separate reactants probably grows too fast with temperature, by roughly 15 kJ/mol in 100 K, and these rates give no reliable activation energy."}, "known_errors": "These calculations missed their check against measurements, in every method. On 31 measured rates of molecules in water, ωB97M-V's barriers are 13 kJ/mol (17%) off on average, which is over a hundredfold in rate. It orders 49 of 53 clearly different pairs of molecules' rates rightly, but its differences are about as far off as the measured ones are large. Against 19 etch rates of Si, Ge and their compounds, each taken as one site's barrier, it's 27 kJ/mol (30%) off, and orders only 16 of 21 clear pairs rightly, so it doesn't predict selectivities. Its 22 activation energies are 30 kJ/mol (51%) too low on average. No molecule tested an oxidation, fluoride's attack on Si, or any bond of Si or Ge but Si–O, and nothing tested HfO₂, ZrO₂, a low-k film or any III–V compound but AlN. For bonds of Ge, ωB97M-V rightly makes SiGe slower than Si in TMAH, but with a barrier 40 kJ/mol (46%) too high. That of Ge in H₂O₂ is 57 (83%) too high, which wrongly makes it slower than Si there, though it really etches far faster. The continuum alone hydrates a small ion too weakly, so with few waters the separate reactants lie too high, by tens of kJ/mol where there are none, and the levels above them are too low. The barrier can still be much higher, with so little water to carry a proton or hydrate the group that leaves. Water's own path also runs in such a bath, so a barrier above water's doesn't mean that this etchant slows the step. In our own tests, three new searches in place of the one, with an earlier and less thorough way of following them up, moved 102 barriers by 4 kJ/mol (6%) on average, 13 of them by over 10, and by at most 26. Converging and vibrating the structures again in a triple-zeta basis on every atom moved 21 smaller cases' barriers by 1.2 kJ/mol (1.4%) on average, and by at most 4. The forces leave out the grid's response. Adding it, on a finer grid, moved 34 structures' free energies by 0.3 kJ/mol on average (0.4% of a typical barrier), and by at most 3.", "separate_reactants": {"about": "The zero of every level is the cluster alone at 1 mol/L, and the etchant together with its waters at 1 mol/L, each in the continuum.", "cluster": {"centre": "Ge2", "centre's_charge": 0.85, "centre's_neighbours": [{"atoms": "Ge2–Si5", "group": "SiH₃, which leaves", "length_ang": 2.409, "bond_order": 0.93, "charge": 0.41}, {"atoms": "Ge2–O1", "group": "OH", "length_ang": 1.83, "bond_order": 0.74, "charge": -0.89, "hydrogen_bonds_accepted": 0, "angle_from_the_leaving_atom": 109}, {"atoms": "Ge2–O3", "group": "OH", "length_ang": 1.83, "bond_order": 0.74, "charge": -0.89, "hydrogen_bonds_accepted": 0, "angle_from_the_leaving_atom": 110}, {"atoms": "Ge2–Si4", "group": "SiH₃", "length_ang": 2.398, "bond_order": 0.96, "charge": 0.44, "angle_from_the_leaving_atom": 123}], "highest_filled_eV": -9.511, "lowest_empty_eV": 0.824}, "etchant_with_its_waters": {"molecules": "OH⁻", "highest_filled_eV": -9.125}}, "mechanism": "associative: the centre takes a new group, and the bond breaks afterwards", "lowest_path_found": [{"point": "the reactants' complex", "molecules": "GeSi₂H₇O₂⁻ + H₂O", "free_energy_at_25_C_kJ_per_mol": {"ωB97M-V": -24.8, "PBE0-D3(BJ)": -32.3, "r²SCAN-D4": -38.8, "LC-ωPBE-D3(BJ)": -23.6, "CCSD(T)": -30.1, "ωB97M-V in C-PCM": -44.2}, "energy_without_thermal_terms_by_ωB97M-V_kJ_per_mol": -57.7, "centre": "Ge2", "centre's_charge": 0.86, "centre's_neighbours": [{"atoms": "Ge2–Si5", "group": "SiH₃, which leaves", "length_ang": 2.412, "bond_order": 0.92, "charge": 0.35}, {"atoms": "Ge2–O1", "group": "OH", "length_ang": 1.865, "bond_order": 0.66, "charge": -0.92, "hydrogen_bonds_accepted": 0, "angle_from_the_leaving_atom": 101}, {"atoms": "Ge2–O3", "group": "O", "length_ang": 1.748, "bond_order": 1.0, "charge": -1.11, "hydrogen_bonds_accepted": 1, "angle_from_the_leaving_atom": 113}, {"atoms": "Ge2–Si4", "group": "SiH₃", "length_ang": 2.416, "bond_order": 0.91, "charge": 0.35, "angle_from_the_leaving_atom": 116}]}, {"point": "saddle 1", "what": "Between the two ends of its descents, Ge2–O6 forms and H15 moves from O6 to O3.", "unstable_mode_per_cm": "69i", "that_mode_mostly_changes": ["Ge2–O6", "O6–H15"], "free_energy_at_25_C_kJ_per_mol": {"ωB97M-V": 3.6, "PBE0-D3(BJ)": 3.3, "r²SCAN-D4": -4.7, "LC-ωPBE-D3(BJ)": 8.0, "CCSD(T)": 7.5, "ωB97M-V in C-PCM": -16.5}, "energy_without_thermal_terms_by_ωB97M-V_kJ_per_mol": -34.5, "centre": "Ge2", "centre's_charge": 0.87, "centre's_neighbours": [{"atoms": "Ge2–Si5", "group": "SiH₃, which leaves", "length_ang": 2.401, "bond_order": 0.93, "charge": 0.39}, {"atoms": "Ge2–O1", "group": "OH", "length_ang": 1.848, "bond_order": 0.71, "charge": -0.9, "hydrogen_bonds_accepted": 0, "angle_from_the_leaving_atom": 109}, {"atoms": "Ge2–O3", "group": "OH", "length_ang": 1.823, "bond_order": 0.73, "charge": -0.95, "hydrogen_bonds_accepted": 0, "angle_from_the_leaving_atom": 110}, {"atoms": "Ge2–Si4", "group": "SiH₃", "length_ang": 2.398, "bond_order": 0.94, "charge": 0.41, "angle_from_the_leaving_atom": 119}, {"atoms": "Ge2–O6", "group": "OH", "length_ang": 2.787, "bond_order": 0.1, "charge": -1.12, "hydrogen_bonds_accepted": 1, "angle_from_the_leaving_atom": 80}], "other_changing_bonds": [{"atoms": "O6–H15", "length_ang": 1.638, "bond_order": 0.16}]}, {"point": "intermediate 1", "what": "an adduct", "molecules": "GeSi₂H₉O₃⁻", "free_energy_at_25_C_kJ_per_mol": {"ωB97M-V": -20.3, "PBE0-D3(BJ)": -17.3, "r²SCAN-D4": -27.0, "LC-ωPBE-D3(BJ)": -12.1, "CCSD(T)": -8.3, "ωB97M-V in C-PCM": -43.6}, "energy_without_thermal_terms_by_ωB97M-V_kJ_per_mol": -59.7, "centre": "Ge2", "centre's_charge": 0.9, "centre's_neighbours": [{"atoms": "Ge2–Si5", "group": "SiH₃, which leaves", "length_ang": 2.405, "bond_order": 0.92, "charge": 0.36}, {"atoms": "Ge2–O1", "group": "OH", "length_ang": 1.861, "bond_order": 0.67, "charge": -0.91, "hydrogen_bonds_accepted": 0, "angle_from_the_leaving_atom": 115}, {"atoms": "Ge2–O3", "group": "OH", "length_ang": 2.005, "bond_order": 0.49, "charge": -0.99, "hydrogen_bonds_accepted": 0, "angle_from_the_leaving_atom": 94}, {"atoms": "Ge2–Si4", "group": "SiH₃", "length_ang": 2.403, "bond_order": 0.92, "charge": 0.38, "angle_from_the_leaving_atom": 126}, {"atoms": "Ge2–O6", "group": "OH", "length_ang": 1.998, "bond_order": 0.48, "charge": -0.99, "hydrogen_bonds_accepted": 0, "angle_from_the_leaving_atom": 92}]}, {"point": "saddle 2", "what": "Between the two ends of its descents, Ge2–Si5 breaks.", "unstable_mode_per_cm": "45i", "that_mode_mostly_changes": ["Ge2–Si5"], "free_energy_at_25_C_kJ_per_mol": {"ωB97M-V": 13.2, "PBE0-D3(BJ)": 13.2, "r²SCAN-D4": 8.9, "LC-ωPBE-D3(BJ)": 27.3, "CCSD(T)": 21.0, "ωB97M-V in C-PCM": -20.1}, "energy_without_thermal_terms_by_ωB97M-V_kJ_per_mol": -19.2, "centre": "Ge2", "centre's_charge": 1.31, "centre's_neighbours": [{"atoms": "Ge2–Si5", "group": "SiH₃, which leaves", "length_ang": 3.669, "bond_order": 0.07, "charge": -0.31}, {"atoms": "Ge2–O1", "group": "OH", "length_ang": 1.809, "bond_order": 0.73, "charge": -0.89, "hydrogen_bonds_accepted": 0, "angle_from_the_leaving_atom": 86}, {"atoms": "Ge2–O3", "group": "OH", "length_ang": 1.806, "bond_order": 0.75, "charge": -0.89, "hydrogen_bonds_accepted": 0, "angle_from_the_leaving_atom": 170}, {"atoms": "Ge2–Si4", "group": "SiH₃", "length_ang": 2.391, "bond_order": 0.9, "charge": 0.39, "angle_from_the_leaving_atom": 72}, {"atoms": "Ge2–O6", "group": "OH", "length_ang": 1.807, "bond_order": 0.73, "charge": -0.91, "hydrogen_bonds_accepted": 0, "angle_from_the_leaving_atom": 67}]}, {"point": "intermediate 2", "what": "an intermediate with the bond broken and a new group on the centre", "molecules": "GeSiH₆O₃ + SiH₃⁻", "free_energy_at_25_C_kJ_per_mol": {"ωB97M-V": 10.0, "PBE0-D3(BJ)": 9.9, "r²SCAN-D4": 5.1, "LC-ωPBE-D3(BJ)": 24.0, "CCSD(T)": 16.3, "ωB97M-V in C-PCM": -22.8}, "energy_without_thermal_terms_by_ωB97M-V_kJ_per_mol": -18.6, "centre": "Ge2", "centre's_charge": 1.32, "centre's_neighbours": [{"atoms": "Ge2–Si5", "group": "SiH₃, which leaves", "length_ang": 4.141, "bond_order": 0, "charge": -0.29}, {"atoms": "Ge2–O1", "group": "OH", "length_ang": 1.81, "bond_order": 0.74, "charge": -0.89, "hydrogen_bonds_accepted": 0, "angle_from_the_leaving_atom": 133}, {"atoms": "Ge2–O3", "group": "OH", "length_ang": 1.812, "bond_order": 0.74, "charge": -0.89, "hydrogen_bonds_accepted": 0, "angle_from_the_leaving_atom": 116}, {"atoms": "Ge2–Si4", "group": "SiH₃", "length_ang": 2.39, "bond_order": 0.91, "charge": 0.4, "angle_from_the_leaving_atom": 68}, {"atoms": "Ge2–O6", "group": "OH", "length_ang": 1.787, "bond_order": 0.79, "charge": -0.91, "hydrogen_bonds_accepted": 0, "angle_from_the_leaving_atom": 51}]}, {"point": "saddle 3", "what": "Between the two ends of its descents, H15 moves from O6 to Si5.", "unstable_mode_per_cm": "1271i", "that_mode_mostly_changes": ["O6–H15", "Si5–H15"], "free_energy_at_25_C_kJ_per_mol": {"ωB97M-V": 27.0, "PBE0-D3(BJ)": 21.2, "r²SCAN-D4": 8.3, "LC-ωPBE-D3(BJ)": 35.0, "CCSD(T)": 31.0, "ωB97M-V in C-PCM": -0.9}, "energy_without_thermal_terms_by_ωB97M-V_kJ_per_mol": 8.6, "centre": "Ge2", "centre's_charge": 1.3, "centre's_neighbours": [{"atoms": "Ge2–Si5", "group": "SiH₃, which leaves", "length_ang": 4.06, "bond_order": 0, "charge": 0.02}, {"atoms": "Ge2–O1", "group": "OH", "length_ang": 1.825, "bond_order": 0.72, "charge": -0.9, "hydrogen_bonds_accepted": 0, "angle_from_the_leaving_atom": 131}, {"atoms": "Ge2–O3", "group": "OH", "length_ang": 1.826, "bond_order": 0.7, "charge": -0.91, "hydrogen_bonds_accepted": 0, "angle_from_the_leaving_atom": 121}, {"atoms": "Ge2–Si4", "group": "SiH₃", "length_ang": 2.394, "bond_order": 0.91, "charge": 0.37, "angle_from_the_leaving_atom": 72}, {"atoms": "Ge2–O6", "group": "OH", "length_ang": 1.751, "bond_order": 0.92, "charge": -1.01, "hydrogen_bonds_accepted": 0, "angle_from_the_leaving_atom": 45}], "other_changing_bonds": [{"atoms": "Si5–H15", "length_ang": 1.818, "bond_order": 0.58}, {"atoms": "O6–H15", "length_ang": 1.271, "bond_order": 0.36}]}, {"point": "the products' complex", "molecules": "GeSiH₅O₃⁻ + SiH₄", "free_energy_at_25_C_kJ_per_mol": {"ωB97M-V": -50.7, "PBE0-D3(BJ)": -38.0, "r²SCAN-D4": -54.2, "LC-ωPBE-D3(BJ)": -41.9, "CCSD(T)": -52.0, "ωB97M-V in C-PCM": -60.3}, "energy_without_thermal_terms_by_ωB97M-V_kJ_per_mol": -77.1, "centre": "Ge2", "centre's_charge": 1.28, "centre's_neighbours": [{"atoms": "Ge2–Si5", "group": "SiH₄, which leaves", "length_ang": 4.195, "bond_order": 0, "charge": 0.57}, {"atoms": "Ge2–O1", "group": "OH", "length_ang": 1.837, "bond_order": 0.68, "charge": -0.92, "hydrogen_bonds_accepted": 0}, {"atoms": "Ge2–O3", "group": "O", "length_ang": 1.719, "bond_order": 1.1, "charge": -1.18, "hydrogen_bonds_accepted": 0}, {"atoms": "Ge2–Si4", "group": "SiH₃", "length_ang": 2.404, "bond_order": 0.88, "charge": 0.34}, {"atoms": "Ge2–O6", "group": "OH", "length_ang": 1.848, "bond_order": 0.64, "charge": -0.93, "hydrogen_bonds_accepted": 0}]}], "barrier": {"at_25_C_kJ_per_mol": {"ωB97M-V": 51.8, "PBE0-D3(BJ)": 53.5, "r²SCAN-D4": 47.7, "LC-ωPBE-D3(BJ)": 58.7, "CCSD(T)": 61.2, "ωB97M-V in C-PCM": 43.3}, "range_over_the_methods_kJ_per_mol": 17.9, "that_range_as_percent_of_ωB97M-V's_barrier": 35, "by_ωB97M-V_it_runs": "from the reactants' complex to saddle 3", "its_parts_by_ωB97M-V_kJ_per_mol": {"energy_in_a_vacuum": 39.2, "the_continuum": 27.1, "zero_point_energy": -16.2, "thermal_enthalpy": -1.6, "minus_T_times_entropy": 3.4}, "the_same_rise_by_the_structures'_B3LYP-D4_kJ_per_mol": 65.9}, "rates": [{"celsius": 25, "barrier_by_ωB97M-V_kJ_per_mol": 51.8, "log10_of_the_rate_per_second_with_1_mol_per_L_of_etchant": {"ωB97M-V": 3.7, "PBE0-D3(BJ)": 3.4, "r²SCAN-D4": 4.4, "LC-ωPBE-D3(BJ)": 2.5, "CCSD(T)": 2.1, "ωB97M-V in C-PCM": 5.2}, "log10_of_the_dilute_rate_constant_from_the_separate_reactants_by_ωB97M-V_L_per_mol_s": 8.1}, {"celsius": 80, "barrier_by_ωB97M-V_kJ_per_mol": 52.2, "log10_of_the_rate_per_second_with_1_mol_per_L_of_etchant": {"ωB97M-V": 5.2, "PBE0-D3(BJ)": 4.9, "r²SCAN-D4": 5.7, "LC-ωPBE-D3(BJ)": 4.1, "CCSD(T)": 3.8, "ωB97M-V in C-PCM": 6.4}}], "net_reaction": {"about": "That bond's reaction with the neutral reagent, between separate molecules in the continuum with no explicit water, each at 1 mol/L but for water, which is pure. Against eight measured equilibria, ωB97M-V's net reactions are 28 kJ/mol (109%) too favourable for the four in which HF replaces a borate's OH, and 6 (47%) off on average for the rest.", "smiles": "O + [OH][Ge]([OH])([SiH3])[SiH3] >> [OH][Ge]([OH])([OH])[SiH3] + [SiH4]", "free_energy_at_25_C_kJ_per_mol": {"ωB97M-V": -41.9, "PBE0-D3(BJ)": -27.2, "r²SCAN-D4": -40.2, "LC-ωPBE-D3(BJ)": -33.3, "CCSD(T)": -37.3, "ωB97M-V in C-PCM": -43.0}, "energy_without_thermal_terms_by_ωB97M-V_kJ_per_mol": -25.1}, "starts_in_the_search": 10835, "series": ["Ge–SiH₃, with OH or SiH₃ on the centre, in which what changes is the number of SiH₃ groups on the centre", "Ge(SiH₃)–SiH₃, with H or OH on the centre, in which what changes is the number of OH groups on the centre", "Ge(SiH₃)–SiH₃, with OH or F on the centre, in which what changes is the number of F groups on the centre", "M(OH)₂ with two M′H₃ groups, one of which leaves, in which what changes is the elements M and M′", "Ge(SiH₃)(OH)₂–SiH₃ with each etchant"], "structures_ang": {"the separate cluster": ["O -0.869 -1.745 0.795", "Ge -0.064 -0.153 0.389", "O 0.074 0.758 1.970", "Si 2.197 -0.765 -0.128", "Si -1.464 1.079 -1.136", "H -1.830 -1.659 0.901", "H -0.764 1.171 2.234", "H 2.761 -1.532 1.010", "H 2.994 0.466 -0.354", "H 2.204 -1.599 -1.355", "H -0.835 2.392 -1.423", "H -1.609 0.303 -2.392", "H -2.795 1.282 -0.510"], "the reactants' complex": ["O 1.930 -1.230 -0.454", "Ge 0.458 -0.297 0.208", "O -0.664 -1.426 0.931", "Si 1.356 1.237 1.844", "Si -0.382 0.698 -1.823", "O -2.769 -1.914 -0.499", "H 2.427 -1.649 0.266", "H -1.942 -1.705 0.065", "H 2.032 0.483 2.935", "H 2.348 2.163 1.232", "H 0.269 2.054 2.447", "H -1.674 1.387 -1.561", "H 0.575 1.702 -2.364", "H -0.604 -0.341 -2.864", "H -3.361 -1.161 -0.360"], "saddle 1": ["O 2.092 1.384 -0.176", "Ge 0.632 0.252 -0.207", "O 1.249 -1.105 -1.255", "Si -1.032 1.544 -1.352", "Si 0.188 -0.541 2.015", "O -1.171 -1.797 -0.772", "H 2.832 1.007 0.326", "H -1.293 -2.415 -0.037", "H -2.281 1.591 -0.550", "H -1.322 0.929 -2.672", "H -0.561 2.939 -1.569", "H 0.994 0.202 3.023", "H 0.527 -1.984 2.114", "H -1.249 -0.353 2.339", "H 0.396 -1.653 -1.227"], "intermediate 1": ["O 0.940 1.288 1.526", "Ge 0.208 0.223 0.188", "O 1.350 -1.307 0.802", "Si 1.280 0.186 -1.962", "Si -1.862 -0.865 0.752", "O -0.759 1.846 -0.462", "H 1.566 0.738 2.023", "H 1.067 -1.622 1.674", "H 2.069 1.435 -2.156", "H 0.269 0.131 -3.054", "H 2.205 -0.964 -2.151", "H -2.827 0.100 1.350", "H -2.497 -1.420 -0.477", "H -1.692 -1.993 1.711", "H -1.317 2.223 0.235"], "saddle 2": ["O -1.698 -0.302 1.585", "Ge -1.285 -0.535 -0.161", "O -2.748 -1.501 -0.592", "Si 0.817 -1.602 -0.562", "Si 1.363 1.935 0.431", "O -1.563 1.020 -1.039", "H -1.009 0.205 2.043", "H -2.690 -1.879 -1.484", "H 0.594 -3.065 -0.708", "H 1.394 -1.054 -1.810", "H 1.701 -1.348 0.598", "H 2.788 1.557 0.040", "H 1.599 3.438 0.577", "H 1.480 1.588 1.915", "H -0.743 1.542 -0.831"], "intermediate 2": ["O 0.278 -1.749 2.479", "Ge -0.425 -0.991 0.993", "O -2.026 -1.792 0.714", "Si 0.854 -1.214 -1.014", "Si 0.160 2.649 -0.893", "O -0.714 0.661 1.609", "H 0.476 -2.690 2.347", "H -2.613 -1.721 1.485", "H 1.231 -2.642 -1.156", "H 2.065 -0.372 -0.893", "H 0.016 -0.789 -2.157", "H -0.341 4.090 -0.978", "H -0.115 2.273 -2.347", "H 1.645 2.961 -1.064", "H -0.491 1.326 0.876"], "saddle 3": ["O -2.021 -2.138 0.166", "Ge -0.606 -1.101 0.667", "O 0.100 -1.919 2.139", "Si 0.899 -1.097 -1.195", "Si 0.275 2.769 -0.190", "O -1.161 0.451 1.260", "H -2.749 -2.086 0.807", "H 0.417 -2.814 1.935", "H 0.202 -0.546 -2.382", "H 1.346 -2.485 -1.471", "H 2.069 -0.250 -0.857", "H 0.430 2.622 -1.687", "H 1.704 3.030 0.229", "H -0.326 4.152 -0.086", "H -0.579 1.411 0.666"], "the products' complex": ["O 1.546 -2.376 1.762", "Ge 0.454 -1.212 0.851", "O -0.837 -2.024 0.059", "Si 1.966 0.177 -0.399", "Si -2.015 1.386 -1.330", "O -0.156 -0.224 2.290", "H 1.043 -3.147 2.069", "H -1.623 1.448 0.099", "H 1.403 1.546 -0.518", "H 2.176 -0.379 -1.760", "H 3.274 0.254 0.301", "H -3.266 0.601 -1.469", "H -2.237 2.763 -1.838", "H -0.933 0.742 -2.113", "H -0.795 0.444 1.995"]}, "run_times": ["search by a learned potential (OrbMol-v2) plus a model of solvation, 3 runs (11 to 15 atoms): 35 to 1,239 s each on 16 vCPUs (AMD EPYC).", "convergence of saddles, with the descents to their ends, by B3LYP-D4 in C-PCM water, in PySCF, 4 runs (15 atoms): 364 to 616 s each on 4 vCPUs (AMD EPYC).", "relaxation of the lowest candidates by B3LYP-D4 in C-PCM water, in PySCF, 10 runs (2 to 15 atoms): 13 to 312 s each on 4 vCPUs (AMD EPYC).", "vibrations by B3LYP-D4 in C-PCM water, in PySCF, 8 runs (13 to 15 atoms): 110 to 261 s each on 16 vCPUs (AMD EPYC, Intel Xeon).", "def2-TZVPD single points in PySCF, in four functionals in SMD water, and in ωB97M-V also in C-PCM and a vacuum, 13 runs (2 to 15 atoms): 11 to 326 s each on 4 vCPUs (AMD EPYC, Intel Xeon).", "search by a learned potential (OrbMol-v2) plus a model of solvation, 3 runs (2 to 5 atoms): 10 to 16 s each on 4 vCPUs (AMD EPYC).", "vibrations by B3LYP-D4 in C-PCM water, in PySCF, 4 runs (2 to 11 atoms): 4 to 236 s each on 4 vCPUs (AMD EPYC)."]}